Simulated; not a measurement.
{"formula": "Mg2Au4Al3", "space_group": "Cmce", "property": "Mössbauer parameters", "of": {"nucleus": "197Au"}, "method": {"name": "r²SCAN", "program": "dft", "known_error": "Those of linear gold(I) were 11 to 38% too small, and those of square-planar gold(III) up to 1.9 mm/s off, most of all where the measured one is near zero."}, "notes": ["Spin–orbit coupling is left out, which can move the gradients at and beside Au. In our tests it moved some heavy elements' by next to nothing, and Bi's in Bi₂Se₃ by over half.", "The line was fitted to shifts from −1.47 to +2.45 mm/s, so one outside that range may be further off."], "caution": "Some of these results are doubtful; see the notes after them.", "structure": {"cell": {"a": 5.669, "b": 15.967, "c": 7.103}, "sites": [["Mg", "8f", 0, 0.0886, 0.3924], ["Au", "8e", 0.25, 0.4302, 0.25], ["Au", "8f", 0, 0.1694, 0.0359], ["Al", "4a", 0, 0, 0], ["Al", "8e", 0.25, 0.2616, 0.25]], "relaxed_in": "r²SCAN", "starting_structure": "a calculated one from the Alexandria database"}, "values": {"sites": {"Au1": {"isomer_shift_mm_per_s": null, "quadrupole_splitting_mm_per_s": -0.6, "Vzz_1e21_V_per_m2": -5.4, "asymmetry": 0.59, "Vzz_axis": "at 28° to its shortest bond (to Al)"}, "Au2": {"isomer_shift_mm_per_s": null, "quadrupole_splitting_mm_per_s": -1.28, "Vzz_1e21_V_per_m2": -12.0, "asymmetry": 0.15, "Vzz_axis": "at 39° to its shortest bond (to Al)"}}}, "ground_state": {"method": "r²SCAN", "program": "dft", "energy_above_hull_meV_per_atom": 64, "magnetic_order": "none"}, "notes_on_the_results": {"notes": ["The parameters are for atoms at rest. Velocities are for the γ ray of 77.3 keV. The splitting has the sign of eQVzz, for the ground level's tabulated quadrupole moment Q of +547 mb (Stone, IAEA, INDC(NDS)-0833, 2021). A site's number counts its element's sites in the structure's order.", "At Au1 the isomer shift comes out as +3.35 mm/s.", "At Au1, a coarser mesh of k-points changes the quadrupole splitting by 0.08 mm/s.", "At Au2 the isomer shift comes out as +4.70 mm/s.", "By Löwdin's projections in the DFT code, Au1's d orbitals hold 9.68 electrons, and dxy + dx²−y² − (dxz + dyz)/2 − dz² is +0.05, with z along the axis of Vzz; Au2's d orbitals hold 9.62 electrons, and dxy + dx²−y² − (dxz + dyz)/2 − dz² is +0.05, with z along the axis of Vzz. These counts move charge from anions to cations, so they compare only between sites with like neighbours, and to about 0.03 electron. A positive imbalance makes Vzz more positive, but uneven p orbitals, which aren't counted, often outweigh it.", "The isomer shift is against a source in Pt, from the density at the nucleus by a straight line that is fitted to the measured shifts of 12 sites. It misses those by nearly a fifth of their range, so the shift isn't given as a value."]}, "run_times": {"this_property": ["r²SCAN single point with electric field gradients (18 atoms, 576 k-points): 85 s on 4 vCPUs (Intel Xeon).", "r²SCAN single point with electric field gradients on a coarser k-mesh as a check (18 atoms, 320 k-points): 71 s on 4 vCPUs (Intel Xeon).", "r²SCAN single point (18 atoms, 320 k-points): 30 s on 16 vCPUs (Intel Xeon).", "Together these used 18 vCPU-minutes."]}}